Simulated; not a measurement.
{"material": "amorphous Zr₅₂.₅Cu₁₇.₉Ni₁₄.₆Al₁₀Ti₅", "nominal_atomic_percent": {"Al": 10.0, "Cu": 17.9, "Ni": 14.6, "Ti": 5.0, "Zr": 52.5}, "how_its_cells_were_made": "The learned potential PET-MAD-S 1.6 cooled 6 melts of about 100 atoms (starting temperature 2000 to 2300 K) at 22 to 26 K/ps, with its pressure corrected to DFT's, to 45% of their starting temperature, and then to 300 K in a few ps. VASP, in r²SCAN at one k-point, without spin, then relaxed each glass's atoms and volume at 0 K. So fast a quench leaves more disorder than a real glass has, and the composition may really crystallise or unmix.", "cell": "Number 6 of 6. One cell's values scatter about the glass's.", "atoms_in_the_cell": {"Al": 10, "Cu": 18, "Ni": 15, "Ti": 5, "Zr": 53}, "structure": {"method": "A learned potential's quench, relaxed in r²SCAN by VASP.", "cubic_cell_side_angstrom": 12.227, "positions_angstrom": {"Al": [[0.87, 11.06, 5.62], [2.06, 5.36, 3.6], [11.2, 7.24, 5.63], [5.89, 3.06, 11.87], [9.25, 5.36, 6.32], [6.07, 4.98, 4.12], [11.22, 5.14, 10.66], [5.99, 11.27, 8.27], [6.68, 6.34, 6.36], [8.3, 10.17, 5.89]], "Cu": [[2.04, 8.23, 10.84], [4.18, 6.97, 10.02], [2.2, 10.75, 11.92], [11.9, 2.76, 2.47], [7.12, 8.4, 12.07], [8.99, 2.96, 8.16], [9.76, 0.68, 8.42], [9.35, 2.52, 2.86], [11.46, 10.89, 8.23], [2.87, 5.84, 11.71], [8.4, 4.47, 4.24], [10.2, 11.76, 6.16], [11.98, 2.53, 12.21], [10.46, 4.37, 1.27], [6.84, 9.66, 3.91], [0.89, 10.09, 9.89], [2.93, 2.85, 0.11], [1.23, 3.83, 10.69]], "Ni": [[11.09, 6.65, 7.92], [6.47, 3.93, 9.41], [5.68, 12.19, 2.92], [2.41, 0.93, 6.23], [6.32, 6.59, 8.7], [11.07, 10.83, 1.87], [3.74, 11.49, 1.47], [6.7, 11.11, 10.81], [0.34, 6.68, 11.89], [8.29, 7.77, 10.03], [9.15, 6.21, 2.52], [10.41, 9.16, 6.88], [1.75, 11.57, 8.03], [2.44, 2.89, 2.65], [9.02, 0.5, 10.95]], "Ti": [[6.11, 8.93, 6.76], [4.52, 1.77, 1.84], [8.61, 7.81, 7.56], [7.77, 0.67, 6.67], [6.24, 8.84, 9.7]], "Zr": [[4.29, 4.84, 1.73], [6.8, 2.14, 4.04], [0.74, 8.83, 7.53], [2.36, 7.48, 1.63], [3.51, 10.32, 9.46], [10.85, 9.83, 4.4], [1.0, 4.65, 1.07], [1.92, 3.23, 7.97], [3.52, 10.35, 6.31], [12.18, 1.03, 7.23], [9.1, 9.18, 2.09], [6.28, 5.89, 11.32], [8.42, 7.53, 4.53], [9.37, 6.68, 0.04], [3.96, 3.16, 4.89], [6.76, 3.46, 6.76], [4.39, 5.06, 7.47], [5.69, 11.85, 5.44], [8.49, 11.94, 3.62], [11.83, 0.55, 3.77], [2.95, 0.26, 3.9], [1.48, 0.8, 1.14], [4.36, 1.4, 7.82], [11.59, 7.26, 2.51], [11.57, 4.26, 7.45], [7.33, 1.0, 0.77], [8.71, 5.39, 9.19], [6.34, 10.55, 1.16], [3.92, 3.71, 10.05], [10.26, 0.82, 1.1], [1.43, 6.12, 9.31], [4.58, 0.34, 11.37], [1.03, 2.93, 5.01], [4.31, 9.6, 3.22], [12.07, 9.09, 0.16], [11.15, 4.86, 4.06], [6.31, 7.29, 2.11], [9.11, 10.13, 11.68], [4.31, 8.81, 12.15], [4.31, 7.05, 4.73], [11.4, 11.79, 10.76], [1.86, 0.97, 10.13], [7.1, 1.39, 9.55], [10.85, 8.2, 9.78], [3.6, 7.78, 7.66], [8.73, 10.56, 8.7], [1.51, 5.89, 6.3], [7.55, 4.28, 1.68], [1.57, 8.31, 4.63], [1.32, 10.29, 2.54], [9.8, 2.42, 5.58], [8.86, 3.34, 11.44], [11.22, 2.4, 9.81]]}}, "density": {"method": "The volume that VASP's r²SCAN gave after the learned potential's quench.", "known_error": "Against 31 measured amorphous metals it was 3% high on average, and its root-mean-square error in a change was 9%.", "g_per_cm3": 6.69}, "resistivity": {"method": "Calculated by the Kubo–Greenwood formula, in r²SCAN without spin, by our plane-wave PAW DFT code, at 500 eV on a shifted 3×3×3 mesh. The formula's delta function is broadened to a half-width of 0.1 eV at 1/e of its height. The conductivity is averaged over the axes. The structure is VASP's relaxed one, with no thermal motion, so the temperature enters only by the Fermi function. Spin–orbit coupling, localisation beyond the cell, and a real sample's impurities, voids and surfaces are left out.", "known_error": "It narrowly missed our bar on 93 measured amorphous metals with under 40% of Mn, Fe and Co. It was about 10% low on average, and the root-mean-square error of the logarithm was 26% (32% among films), against 53% for one constant. By a split made afterwards, the 71 that are based on transition metals give 21% against 28%, with 83% of clearly different pairs in the right order, where our bar is 85%. All ten that measure over 300 µΩ cm came out at 0.4 to 0.7 of that. Only one of the 93 held nitrogen, and none was a boride or phosphide of an early transition metal.", "cautions": ["Some of these results are doubtful; see the notes after them."], "at_300_k_microohm_cm": 175.0, "at_other_broadenings_microohm_cm": {"0.05 eV": 179.0, "0.2 eV": 171.0, "0.4 eV": 166.0}, "notes_on_the_results": {"cautions": ["In this cell, the program found no broadening at which the conductivity is level at 300 K.", "Among the checked alloys that were calculated at 100 to 200 µΩ cm, one constant did as well as this method (22%), so a small difference from another such alloy may not be real."]}}, "density_of_states": {"method": "Our sums over the same levels, in r²SCAN without spin, by our plane-wave PAW DFT code, each broadened by exp(−x²/s²) with s = 0.15 eV, and counting both spins.", "known_error": "It wasn't checked against measurements. A measured Sommerfeld coefficient is larger than the bare one, by the electrons' coupling to vibrations and spins.", "at_the_fermi_level_per_ev_and_atom": 0.85}, "run_times": ["r²SCAN ground state and Kubo–Greenwood sums in our DFT code (101 atoms): 365 s on 16 vCPUs (AMD EPYC)."]}